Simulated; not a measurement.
{"formula": "Ni4PdCu", "space_group": "C2/m", "property": "magnetic ground state among collinear orders", "method": {"name": "r²SCAN", "program": "dft", "known_error": "On metals of V to Ni other than oxides and halides in our tests, it told rightly whether a magnet has a net moment or is an antiferromagnet in 82 of 96, made strong magnets' net moments 14% too large on average, and gave moments to 13 of 22 that have no magnetic order. Its competing phases and elements may have used any of our builds. Put on one zero, their energies agreed within 0.13 meV per atom in nine of ten, but about one magnetic run in fifty ended in another state."}, "notes": ["The moments are spins alone, and a site's is that within a sphere whose radius is about 0.4 of its atom's shortest bond.", "A label such as Ni1 counts that element's sites, in the structure's order.", "Moments that are too large can reverse the polarisation's sign, as they do in iron.", "In our tests r²SCAN made most magnetic metals' net moments too large, a few by over half. A weak moment can be several times too large, and even a large one may not be real."], "caution": "Some of these results are doubtful; see the notes after them.", "structure": {"cell": {"a": 8.017, "b": 3.565, "c": 5.075, "beta": 108.18}, "sites": [["Ni", "4i", 0.3268, 0, 0.6593], ["Ni", "4i", 0.3322, 0, 0.1746], ["Pd", "2a", 0, 0, 0], ["Cu", "2c", 0, 0, 0.5]], "relaxed_in": "r²SCAN", "starting_structure": "a calculated one from the Alexandria database"}, "values": {"magnetic_order": "ferromagnetic", "kind_of_order_is_decided_in_this_method": true, "net_moment_μB_per_formula_unit": 3.11, "magnetisation_T": 0.53, "site_moments_μB": {"Ni1": 0.79, "Ni2": 0.79, "Pd": 0.22}, "spin_polarisation_at_fermi_level_percent": -76, "list_of_orders": [{"order": "parallel spins", "energy_meV_per_magnetic_atom": 0}, {"order": "spins opposed in none of the Ni1–Ni1 pairs at 2.46 Å, all of the Ni2–Ni2 pairs at 2.57 Å, half of the Ni1–Ni2 pairs at 2.60 Å and none of the Ni1–Ni1 pairs at 4.98 Å", "energy_meV_per_magnetic_atom": 24}, {"order": "spins opposed in none of the Ni1–Ni1 pairs at 2.46 Å, none of the Ni2–Ni2 pairs at 2.57 Å, half of the Ni1–Ni2 pairs at 2.60 Å and all of the Ni1–Ni1 pairs at 4.98 Å", "energy_meV_per_magnetic_atom": 28}, {"order": "spins opposed in all of the Ni1–Ni1 pairs at 2.46 Å, none of the Ni2–Ni2 pairs at 2.57 Å, none of the Ni1–Ni2 pairs at 2.60 Å and all of the Ni1–Ni1 pairs at 4.98 Å", "energy_meV_per_magnetic_atom": 52}]}, "ground_state": {"method": "r²SCAN", "program": "dft", "energy_above_hull_meV_per_atom": 91}, "notes_on_the_results": {"notes": ["By their coarse meshes of k-points, the list's energies can be several meV off.", "The polarisation is averaged over about 0.1 eV, and is negative since it favours the minority spin.", "This is the lowest state found from 26 collinear starts. The list's distances and energies, per Ni, are from rougher runs with fewer k-points, on the structure relaxed from parallel spins. With the two compared states relaxed and with the full k-points, the best other state of short period (spins opposed in none of the Ni1–Ni1 pairs at 2.46 Å, none of Ni2–Ni2 at 2.57 Å, half of Ni1–Ni2 at 2.60 Å and all of Ni1–Ni1 at 4.98 Å) lies 28 meV per Ni higher. An order that turns over less often, as with two layers up and two down, or unevenly, as with one spin in four, lies closer to parallel spins, at +25 meV per Ni with the full k-points, but isn't counted as the best other state. The list leaves out further states, from +57 up."]}}